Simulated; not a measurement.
{"formula": "YMnO3", "space_group": "P6_3cm", "property": "relaxed structure and ground state", "method": {"name": "vdW-DF2", "program": "VASP 6.6.1", "in_general": "The crystal is relaxed with density functional theory in VASP, a plane-wave PAW code, using vdW-DF2, a nonlocal van der Waals functional, with spin. DFT starts from a learned potential's guess (PET-MAD or PET-OMat) where that lies near the starting structure, and from the starting structure too where the guess goes far. A few collinear magnetic orders are tried wherever a moment survives, and the relaxation keeps the starting symmetry unless such an order lowers it. All this is at 0 K, for perfectly ordered crystals, without zero-point energy, spin–orbit coupling or a Hubbard U. VASP gives the energies, forces and stresses, and our own optimiser moves the atoms and the cell, with the stress corrected for the finite cutoff.", "caveats": ["This functional's exchange is a GGA's, which makes a magnetic insulator's gap far too narrow, or closes it. In our test rev-vdW-DF2 gave NiCl₂ 1.0 eV, where HSE06 gave 4.2."]}, "notes": ["This functional's exchange is a GGA's, which makes a magnetic insulator's gap far too narrow, or closes it. In our test rev-vdW-DF2 gave NiCl₂ 1.0 eV, where HSE06 gave 4.2."], "structure": {"cell": {"a": 6.244, "c": 11.692}, "sites": [["Y", "2a", 0, 0, 0], ["Y", "4b", "1/3", "2/3", 0.0439], ["Mn", "6c", 0.3341, 0, 0.2757], ["O", "2a", 0, 0, 0.2988], ["O", "4b", "1/3", "2/3", 0.2569], ["O", "6c", 0.3069, 0, 0.1126], ["O", "6c", 0.3597, 0, 0.4383]], "relaxed_in": "vdW-DF2", "starting_structure": "a measured one from the Crystallography Open Database", "before_relaxation": {"space_group": "P6_3cm", "cell": {"a": 6.139, "c": 11.407}, "sites": [["Y", "2a", 0, 0, 0], ["Y", "4b", "1/3", "2/3", 0.0408], ["Mn", "6c", 0.3352, 0, 0.2743], ["O", "2a", 0, 0, 0.2961], ["O", "4b", "1/3", "2/3", 0.2557], ["O", "6c", 0.3083, 0, 0.1116], ["O", "6c", 0.3587, 0, 0.4371]]}}, "values": {"volume_Å3_per_atom": 13.16, "density_g_per_cm3": 4.84, "formation_energy_eV_per_atom": -3.042, "band_gap_eV": 0.63, "least_direct_gap_eV": 0.66, "magnetic_order": "antiferromagnetic", "net_spin_moment_μB_per_formula_unit": 0.0, "largest_atomic_spin_moment_μB": 3.08}, "measured": ["Measured at 293 K: a = 6.139 Å and c = 11.407 Å (Acta Crystallographica C, 2001; COD 2011820). The relaxed volume is 6.0% larger. In the measured cell, the relaxed fractional coordinates put every atom within 0.02 Å of its measured place."], "notes_on_the_results": {"notes": ["Relaxed YMnO₃: space group P6_3cm, 30 atoms in the primitive cell, 13.16 Å³ per atom, 4.84 g/cm³", "Neighbours: Y1 and Y2 have 7 O at 2.31 to 2.49 Å [more O from 3.36 Å]. Mn has 5 O (2 at 1.91, 2 at 2.09 and 1 at 2.10 Å) [MnO₅ trigonal bipyramid]. O1 and O2 have 3 Mn at 2.09 to 2.10 Å and 1 Y at 2.35 to 2.49 Å. O3 and O4 have 1 Mn at 1.91 Å and 3 Y at 2.31 to 2.36 Å. The shortest Y–Mn distance is 3.35 Å, Mn–Mn 3.60 Å and Y–Y 3.61 Å.", "Formation energy: −3.042 eV per atom, from hcp Y (space group P6_3/mmc), antiferromagnetic γ-Mn (space group I4/mmm, not its usual form) and O₂ molecules.", "Magnetism: undecided, since the lowest states are too close to rank with confidence. One has a net moment of 1.3 μB per formula unit, and the results here are for another, which is antiferromagnetic, with no net moment. Spins are opposed in 2/3 of the Mn–Mn pairs at 3.61 Å. The moments within atomic spheres, whose radii are about 0.4 of each atom's shortest bond and so grow with it, are Mn ±3.08 and ±2.98; O1 ±0.03; O3 ±0.03; O4 ±0.04 μB.", "This is the lowest state found from 11 collinear starts. On the structure relaxed from parallel spins, rougher runs with fewer k-points give the states these energies in meV per Mn, by the share of Mn–Mn pairs that are opposed: this order (2/3 at 3.63 Å and 5/9 at 6.19 Å), −60; 2/3 at 3.63 Å and 4/9 at 6.19 Å, −60; 2/3 at 3.63 Å and 2/3 at 6.19 Å, −57; 4/9 at 3.63 Å and 7/9 at 6.19 Å, −37; parallel, 0. With each relaxed and with the full k-points, this state lies 65 meV per Mn below parallel spins. The list leaves out further states, from −31 up. In the list, the state at 0 is a metal.", "Band gap (vdW-DF2): 0.63 eV, indirect, from L to Γ. The least direct gap is 0.66 eV, at Γ."]}, "run_times": {"this_calculation": ["VASP, vdW-DF2 single point, 18 runs (spin-polarised): from 4.7 min (30 atoms, 75 k-points, light settings) to 4.8 h (60 atoms, 54 k-points, light settings) on 32 vCPUs, summing to 13 h.", "The learned potential PET-OMat, finite-difference Hessian to precondition DFT's relaxation, 4 runs: from 10 s (30 atoms) to 26 s (60 atoms) on 4 vCPUs (AMD EPYC), summing to 82 s.", "VASP, vdW-DF2 relaxation, 3 runs (30 atoms, spin-polarised): from 83 min (75 k-points, 5 steps) to 5.6 h (32 k-points, 10 steps) on 32 vCPUs, summing to 8.9 h.", "VASP, vdW-DF2 relaxation, unfinished (60 atoms, 16 k-points, spin-polarised): 10 h on 32 vCPUs (Intel Xeon).", "VASP, vdW-DF2 single point, unfinished (60 atoms, 54 k-points, spin-polarised): 10 h on 32 vCPUs (Intel Xeon).", "VASP, vdW-DF2 single point with band energies (30 atoms, 108 k-points, bands at 260 k-points, spin-polarised): 72 min on 32 vCPUs (Intel Xeon).", "Together these used 1372 vCPU-hours."]}}